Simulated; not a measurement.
{"formula": "C13H8O3S", "space_group": "C2/c", "property": "spin–orbit splittings at the band edges", "method": {"name": "r²SCAN with spin–orbit coupling", "program": "dft", "known_error": "In our tests on 11 semiconductors with no atom heavier than tellurium, r²SCAN's split-off energies were typically 5% under the measured ones (in Carrier and Wei, arXiv:cond-mat/0403409), while its gaps are usually too narrow, and its spin splittings have had only one test against measurement (Sakano et al., arXiv:1205.3005)."}, "notes": ["The bands, and so the gap, were made self-consistent with spin–orbit coupling, with no atom moved.", "The crystal has an inversion, which with time reversal keeps every level twofold, so no band's spins are split.", "Coordinates of k are in the reciprocal axes of the conventional cell.", "The remaining notes are on the crystal's structure and ground state.", "In a crystal of molecules, the gap in r²SCAN+rVV10 was typically 35 to 45% narrower than by G₀W₀ in our tests."], "values": {"r²SCAN_gap_without_the_coupling_eV": 2.89, "r²SCAN_gap_with_the_coupling_eV": 2.89, "valence_top_at": "Γ", "conduction_bottom_at": "near k = (0.5, 0, 0.21)", "valence_spin_splitting_meV": 0, "valence_spin_splitting_coefficient_α_eV_Å": 0, "conduction_spin_splitting_meV": 0, "conduction_spin_splitting_coefficient_α_eV_Å": 0}, "structure": {"cell": {"a": 9.659, "b": 12.862, "c": 8.049, "beta": 105.42}, "sites": [["C", "4e", 0, 0.0485, 0.25], ["C", "8f", 0.1146, 0.0092, 0.6971], ["C", "8f", 0.1278, 0.1176, 0.7015], ["C", "8f", 0.1548, 0.3918, 0.3887], ["C", "8f", 0.1679, 0.5003, 0.8979], ["C", "8f", 0.2185, 0.0484, 0.1449], ["C", "8f", 0.2427, 0.167, 0.6613], ["H", "8f", 0.0661, 0.3525, 0.4209], ["H", "8f", 0.0896, 0.4532, 0.938], ["H", "8f", 0.2069, 0.132, 0.1357], ["H", "8f", 0.2528, 0.2508, 0.6681], ["O", "4e", 0, 0.1436, 0.25], ["O", "8f", 0.0676, 0.2602, 0.9031], ["S", "4e", 0, 0.7988, 0.25]], "relaxed_in": "r²SCAN+rVV10", "starting_structure": "a measured one from the Crystallography Open Database"}, "ground_state": {"method": "r²SCAN+rVV10", "program": "dft", "energy_above_hull_meV_per_atom": 260, "magnetic_order": "none"}, "notes_on_the_results": {"notes": ["Without the coupling, neither edge is a threefold level that lies clear of the other bands, so no split-off energy is given.", "The remaining notes are on the crystal's structure and ground state.", "Its volume ends 5% smaller than in the measured structure from which it began. The calculation leaves out thermal and zero-point expansion."]}, "run_times": {"this_property": ["r²SCAN single point, 2 runs (50 atoms): 7 s (3×3×3 k-mesh) and 13 s (84 k-points) on 16 vCPUs (AMD EPYC).", "r²SCAN single point with band energies, 3 runs (50 atoms, 3×3×3 k-mesh): from 9 s (bands at 17 k-points) to 16 s (bands at 76 k-points) on 16 vCPUs, summing to 39 s.", "r²SCAN+SOC single point with band energies (50 atoms, 3×3×3 k-mesh, with a search for the band edges over many further k-points): 22 s on 16 vCPUs (AMD EPYC).", "Together these used 22 vCPU-minutes."]}}